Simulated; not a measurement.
{"formula": "GaAsO4", "space_group": "P3_121", "property": "lattice thermal conductivity", "of": {"temperature_K": 600}, "method": {"name": "the phonons' Boltzmann equation with three-phonon, four-phonon and isotope scattering, and wave-like tunnelling between branches, on forces from r²SCAN", "program": "The DFT code, phono3py 4.13 and FourPhonon 1.3, with our own scripts for the force constants", "known_error": "In our test of r²SCAN near 300 K on 7 crystals with such strongly damped phonons, it was typically a factor of 1.4 from the measured value, and mostly too low."}, "notes": ["The conductivity is a mean over directions, for the perfect lattice as it is at 0 K, whether or not that survives to this temperature.", "The force constants were fitted to the forces in 78 randomly displaced supercells, with Born charges found by perturbation theory with r²SCAN.", "The strongest bonds set the cubic forces' share, which says little of a loosely held atom.", "The carriers' medians are weighted by the heat that each mode carries, and that of the free path needn't be the product of the other two. These medians follow whichever modes still carry the heat, so more scattering can raise them.", "Branches are counted from the lowest at each wavevector.", "The phonons' mesh has 405 wavevectors, and a listed mode's share of the heat is that of all its equivalent wavevectors together. The modes nearest Γ also stand for the longer waves that the mesh misses, so their shares, and those of the lowest frequencies, depend on the mesh. The four-phonon rates are sampled at random, so the lifetime and share of a mode that is scattered mostly that way can be far off.", "Tunnelling between branches is in the conductivity, and is left out of the shares of the heat and of the medians.", "The grains' walls are taken to scatter every phonon. The values by axis within one grain have the bulk crystal's tunnelling.", "An element's sites are numbered in the order in which the structure lists them.", "Wavevectors q are in the reciprocal axes of the conventional cell.", "The remaining notes are on the crystal's structure and ground state.", "The gap in r²SCAN is typically 20 to 30% too narrow, by our tests."], "caution": "Some of these results are doubtful; see the notes after them.", "values": {"conductivity_W_per_m_K": 2.0, "conductivity_by_axis_W_per_m_K": {"a": 1.6, "b": 1.6, "c": 2.8}, "isotopically_pure_conductivity_W_per_m_K": 2.0, "conductivity_in_100_nm_grains_W_per_m_K": 1.7, "conductivity_by_axis_within_one_100_nm_grain_W_per_m_K": {"a": 1.4, "b": 1.4, "c": 2.3}, "frequency_below_which_heat_is_carried_in_100_nm_grains_cm-1": {"50%": 53, "90%": 145}, "percent_of_heat_by_the_lowest_three_branches_in_100_nm_grains": 61, "lattice_thermal_diffusivity_mm2_per_s": 0.73, "isochoric_heat_capacity_MJ_per_m3_K": 2.69, "heat_carriers": {"median_free_path_nm": 14, "median_speed_km_per_s": 2.3, "median_lifetime_ps": 4.7, "percent_of_heat_capacity_that_carries_half_the_heat": 0.87}, "frequency_below_which_heat_is_carried_cm-1": {"50%": 45, "90%": 126}, "percent_of_heat_by_frequency_cm-1": {"0 to 20": 7, "20 to 40": 33, "40 to 60": 26, "60 to 80": 17, "80 to 100": 7, "100 to 120": 1, "120 to 140": 2, "140 to 160": 2, "160 to 180": 2, "180 to 200": 1, "over 200": 5}, "percent_of_heat_by_branch": {"1": 19, "2": 25, "3": 22, "4": 8, "5": 10, "6": 4, "7 to 54": 12}, "modes_that_carry_the_most_heat": [{"branch": 2, "at": "q = (1/9, 0, 0)", "equivalent_wavevectors": 6, "frequency_cm-1": 22, "speed_km_per_s": 2.6, "lifetime_ps": 23, "percent_of_heat": 5.2}, {"branch": 3, "at": "q = (0, 0, 1/5)", "equivalent_wavevectors": 2, "frequency_cm-1": 28, "speed_km_per_s": 4.7, "lifetime_ps": 27, "percent_of_heat": 4.6}, {"branch": 3, "at": "q = (1/9, 0, 0)", "equivalent_wavevectors": 6, "frequency_cm-1": 31, "speed_km_per_s": 3.6, "lifetime_ps": 8.6, "percent_of_heat": 3.8}, {"branch": 3, "at": "q = (1/9, 0, 1/5)", "equivalent_wavevectors": 6, "frequency_cm-1": 43, "speed_km_per_s": 4.2, "lifetime_ps": 6.7, "percent_of_heat": 3.3}, {"branch": 2, "at": "q = (0, 0, 1/5)", "equivalent_wavevectors": 2, "frequency_cm-1": 15, "speed_km_per_s": 2.9, "lifetime_ps": 50, "percent_of_heat": 3.2}, {"branch": 2, "at": "q = (1/9, 0, 1/5)", "equivalent_wavevectors": 6, "frequency_cm-1": 26, "speed_km_per_s": 2.7, "lifetime_ps": 16, "percent_of_heat": 3.1}, {"branch": 1, "at": "q = (0, 1/9, 1/5)", "equivalent_wavevectors": 6, "frequency_cm-1": 23, "speed_km_per_s": 2.2, "lifetime_ps": 20, "percent_of_heat": 2.6}, {"branch": 3, "at": "q = (0, 1/9, 1/5)", "equivalent_wavevectors": 6, "frequency_cm-1": 44, "speed_km_per_s": 4.3, "lifetime_ps": 4.7, "percent_of_heat": 2.4}], "heat_capacity_weighted_anharmonic_linewidth_percent_of_frequency": 5.6, "that_linewidth_without_four_phonon_scattering_percent": 3.0, "cubic_forces_at_classical_thermal_displacements_percent_of_harmonic": 22, "four_phonon_percent_of_heat_carrying_phonons_scattering": 42, "tunnelling_percent_of_conductivity": 27}, "structure": {"cell": {"a": 4.999, "c": 11.439}, "sites": [["Ga", "3a", 0.451, 0, "1/3"], ["As", "3b", 0.4491, 0, "5/6"], ["O", "6c", 0.0801, 0.6825, 0.2836], ["O", "6c", 0.1014, 0.7044, 0.7949]], "relaxed_in": "r²SCAN", "starting_structure": "a measured one from the Crystallography Open Database"}, "ground_state": {"method": "r²SCAN", "program": "dft", "energy_above_hull_meV_per_atom": 0, "magnetic_order": "none"}, "notes_on_the_results": {"notes": ["The conductivity would be 61% higher without four-phonon scattering, and unchanged in the relaxation-time approximation.", "Our own correction for the longest sound waves, which phono3py's mesh samples poorly, gives 10% of the conductivity.", "Tunnelling isn't calculated again for the mean values without four-phonon scattering, with one isotope of each element and in grains, but is held at 0.53 W/(m K).", "By the fitted force constants, the lowest optical mode at Γ is 43 cm⁻¹, moving the atoms mostly perpendicular to c, with 35% of its kinetic energy on Ga, 33% on As and 32% on O (17% on O2 and 15% on O1); and the lowest mode of the waves that double the cell, at A, is 31 cm⁻¹, moving the atoms mostly perpendicular to c, with 35% of its kinetic energy on Ga, 35% on As and 30% on O (15% on O2 and 15% on O1). Under 40 cm⁻¹ the fit can be off by tens of cm⁻¹, and can hide a weak instability.", "At 600 K its phonons are strongly damped. Heat then also shifts their frequencies, which is left out, and can change the value by a third or more.", "A separate calculation of its harmonic spectrum, by frozen waves, found no imaginary mode at its own wavevectors."]}, "run_times": {"this_property": ["Drawing of randomly displaced supercells: 2 s on 4 vCPUs (AMD EPYC).", "r²SCAN single point, 42 runs: from 12 s (54 atoms, 4 k-points) to 46 s (90 atoms, 2 k-points) on 4 vCPUs (AMD EPYC), summing to 15 min.", "r²SCAN single point, 40 runs: from 8 s (72 atoms, 4 k-points) to 21 s (90 atoms, 2×2×2 k-mesh) on 16 vCPUs (AMD EPYC), summing to 8.8 min.", "r²SCAN DFPT permittivity and Born charges with their ground state (18 atoms, 50 k-points, further k-points of its own for the field's response): 12 s on 16 vCPUs (AMD EPYC).", "phono3py and FourPhonon, phonon Boltzmann transport with three-phonon scattering and randomly sampled four-phonon processes, after a fit of force constants to given forces (18 atoms, 405 three-phonon q-points): 3.6 min on 16 vCPUs (AMD EPYC).", "Together these used 4.4 vCPU-hours."]}}